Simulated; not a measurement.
{"formula": "PaSnI6", "space_group": "C2/m", "property": "orbital make-up of the electronic states", "method": {"name": "r²SCAN+rVV10, with Löwdin's projections of the states", "program": "our DFT code", "known_error": "In our tests on 61 crystals, our DFT code and VASP agreed within 0.05 eV on a centre and 1 point on a share nine times in ten, but another choice of orbitals often changes a share by 10 to 60% of itself, and typically moves a centre by 0.1 eV, or by 0.3 for an early metal's d and 0.7 for a metal's p."}, "notes": ["Our DFT code projects the states on free atoms' orbitals, made orthogonal by Löwdin's method, and our own script averages over energy, so counts and shares are approximate.", "A shell's centre is the mean energy of the middle 80% of its filled states, over all its element's atoms, and its marks are the means around their 10% and 90% points. Its count includes its share of the bonds, so a formally empty shell has one too.", "Energies are from the valence-band top, and states are counted down to −12 eV, or −17 for Pa 6d, Sn 5s, Sn 5p and I 5p. A shell may have gaps between its marks, so its centre is a mean and needn't be a level. Weight in a distant band can pull a mark far out, and the centre too.", "In reality the 5f states of Pa are much changed by spin–orbit coupling and by correlation, which are left out, so their figures are only a rough guide.", "The shares of the highest filled and the lowest empty state are means over any states that are degenerate with them. Those within 0.3 eV can differ, since a flatter band nearby can outweigh that state.", "The rest of the states lies in shells that aren't named, such as most elements' outer s, or in no orbital, as between the atoms. Most metals' empty p shells aren't projected on, so their neighbours' counts and shares take in part of that weight.", "The d shell of Pa is wide enough to take in part of the neighbours' states, so its weight in the filled states can be too high.", "These states are calculated without spin–orbit coupling, which would split I 5p and Sn 5p.", "The remaining notes are on the crystal's structure and ground state.", "Few compounds of Pa have been made, so a missing competing phase is likelier than usual.", "A partly filled 5f shell has several states in r²SCAN, and a calculation can end in one that is up to 0.1 eV per atom above the lowest, with another gap and another ranking of the magnetic orders.", "r²SCAN puts the filled 5f levels of protactinium too high and the empty ones too low, so the real gap may be much wider than r²SCAN's, as it was by 1.5 to 2 eV in our tests of three dioxides.", "With spin–orbit coupling a gap in r²SCAN+rVV10 is usually too narrow, so it needn't be nearer the real one than the gap without.", "r²SCAN+rVV10 can choose the wrong magnetic order, or give one to a crystal that really has none."], "caution": "The crystal's structure or ground state is in some doubt; see the notes after the results.", "values": {"filled_shells": {"Pa 6d": {"electrons_per_atom": 2.4, "centre_eV": null, "lower_mark_eV": null, "upper_mark_eV": -2.0}, "Pa 5f": {"electrons_per_atom": 1.8, "centre_eV": -0.86, "lower_mark_eV": -2.6, "upper_mark_eV": 0.0}, "Sn 5s": {"electrons_per_atom": 1.9, "centre_eV": -6.17, "lower_mark_eV": -8.6, "upper_mark_eV": -1.2}, "Sn 5p": {"electrons_per_atom": 1.6, "centre_eV": null, "lower_mark_eV": null, "upper_mark_eV": -2.9}, "I 5p": {"electrons_per_atom": 5.2, "centre_eV": -2.63, "lower_mark_eV": -4.0, "upper_mark_eV": -1.6}}, "shares_within_0.3_eV_of_the_valence_band_top_percent": {"Pa 5f": 100}, "shares_within_0.3_eV_of_the_conduction_band_bottom_percent": {"Pa 5f": 83, "I 5p": 10, "Sn 5p": 3, "the rest": 3}, "shares_of_the_highest_filled_state_percent": {"Pa 5f": 100}, "shares_of_the_lowest_empty_state_percent": {"Pa 5f": 80, "Sn 5p": 10, "I 5p": 4, "Pa 6d": 1, "the rest": 5}}, "structure": {"cell": {"a": 7.63, "b": 12.74, "c": 7.602, "beta": 108.06}, "sites": [["Pa", "2a", 0, 0, 0], ["Sn", "2d", 0, 0.5, 0.5], ["I", "4i", 0.2493, 0, 0.7611], ["I", "8j", 0.2383, 0.1676, 0.2458]], "relaxed_in": "r²SCAN+rVV10", "starting_structure": "a calculated one from the Alexandria database"}, "ground_state": {"method": "r²SCAN+rVV10", "program": "our DFT code", "energy_above_hull_meV_per_atom": 11, "magnetic_order": "antiferromagnetic"}, "notes_on_the_results": {"notes": ["Part of Pa 6d lies far down, among the s bands, which pull its lower mark down to −12.9 eV, and can pull its centre too, which comes out at −4.34 eV, so neither is given as a value.", "Part of Sn 5p lies far down, among the s bands, which pull its lower mark down to −12.4 eV, and can pull its centre too, which comes out at −4.64 eV, so neither is given as a value.", "The remaining notes are on the crystal's structure and ground state.", "The ground state's moments on protactinium are the spins alone, without the orbital moments that spin–orbit coupling brings. The real moments on protactinium, and their order, may be quite different, or they may vanish.", "The spins lie 7.4 Å or more apart and hardly couple, so they would be paramagnetic at all but the lowest temperatures."]}, "run_times": {"this_property": ["Our DFT code, r²SCAN+rVV10 single point with density of states (16 atoms, 48 k-points, 324-point k-mesh for the density of states, spin-polarised): 5.8 min on 16 vCPUs (Intel Xeon)."]}}